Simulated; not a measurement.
{"formula": "Zn0.625Mg0.375V2O4", "space_group": "I4_1/a", "property": "random alloy", "of": {"alloy": "Zn1-xMgxV2O4", "x": 0.375}, "method": {"name": "r²SCAN+U (U = 1 eV on V) on a special quasirandom cell of 112 atoms, at 0 K and without the entropy of mixing; the gap is HSE06's without spin–orbit coupling, from that cell's highest filled level to its lowest empty one", "program": "The DFT code, and icet 4.0 for the arrangement", "known_error": "In our tests on seven magnetic oxides of Ti or V, HSE06's gap was 0.9 to 2.2 eV wider than the measured one."}, "notes": ["The gap is that of one small arrangement, whose outermost levels may lie on a few atoms, so it can differ in a larger cell.", "In our tests two codes' mixing energies differed by up to 1.3 meV per atom, which here would be 0.04 eV in the interaction parameter.", "r²SCAN+U can choose the wrong magnetic order for an end member, or give one to a crystal that really has none.", "The distances are means over each shared site's 4 nearest atoms.", "The formation energy is relative to hcp Mg, hcp Zn, V's fitted energy and O₂'s fitted energy."], "values": {"band_gap_eV": 2.78, "mixing_energy_meV_per_atom": -0.4, "interaction_parameter_eV_per_shared_site": -0.011, "formation_energy_eV_per_atom": -2.475, "net_spin_moment_μB_per_atom": 0.0, "mean_sizes_of_spin_moments_in_atomic_spheres_μB": {"V": 1.5}, "density_g_per_cm3": 4.81, "volume_Å3_per_atom": 10.65, "volume_above_vegards_law_percent": 0.0, "mean_nearest_neighbour_distances_Å": {"Zn–O": 1.97, "Mg–O": 1.97}}, "structure": {"origin_choice": 2, "cell": {"a": 5.983, "c": 8.333}, "sites": [[{"Zn": 0.625, "Mg": 0.375}, "4a", 0, 0.25, 0.125], ["V", "8d", 0, 0, 0.5], ["O", "16f", 0.0079, 0.0193, 0.7397]], "relaxed_in": "r²SCAN+U", "starting_structure": "one between the relaxed ZnV2O4 and MgV2O4, both begun in the structure of ZnV2O4, which is a measured one from the Crystallography Open Database"}, "ground_state": {"method": "r²SCAN+U", "program": "dft", "energy_above_hull_meV_per_atom": 0}, "notes_on_the_results": {"notes": ["The cell's spins were started in the antiferromagnetic order that was found for ZnV2O4, with its ions' orbitals filled as in the end members. No other start was tried, so a lower state may exist, and a real alloy's spins may be disordered. The mixing energy is taken from each end member's own lowest state, which for MgV2O4 is antiferromagnetic.", "The structure is the supercell's average, in ZnV2O4's symmetry, and the atoms lie up to 0.01 Å from its sites. A learned potential took the relaxation's first steps, and DFT finished it."]}, "run_times": {"this_property": ["r²SCAN+U single point (14 atoms, 4×4×4 k-mesh, spin-polarised): 6 s on 4 vCPUs (AMD EPYC 9R45).", "r²SCAN+U search for the lowest filling of the orbitals, 6 runs (spin-polarised, light settings): from 15 s to 10 min (both of those: 28 atoms, 8 k-points) on 4 vCPUs (Intel Xeon), summing to 23 min.", "r²SCAN+U single point, 15 runs: from 5 s (14 atoms, 4×4×4 k-mesh, light settings) to 64 s (14 atoms, 4×4×4 k-mesh, spin-polarised) on 4 vCPUs, summing to 6.3 min.", "r²SCAN+U single point (28 atoms, 32 k-points, spin-polarised, light settings): 12 s on 16 vCPUs (AMD EPYC).", "r²SCAN+U relaxation, 3 runs (14 atoms, 5×5×5 k-mesh, spin-polarised): from 17 s (3 steps) to 49 s (10 steps) on 4 vCPUs (Intel Xeon), summing to 1.8 min.", "r²SCAN+U relaxation, 2 runs (spin-polarised, 2 steps): 4 s (14 atoms, 288 k-points) and 4 s (28 atoms, 150 k-points) on one H100 GPU.", "r²SCAN+U relaxation (28 atoms, 36 k-points, spin-polarised, 9 steps): 30 s on 16 vCPUs (Intel Xeon).", "r²SCAN+U single point with band energies, 3 runs (28 atoms, 150 k-points, spin-polarised): from 41 s (bands at 10 k-points) to 87 s (bands at 54 k-points) on 4 vCPUs (AMD EPYC 9R45), summing to 2.9 min.", "The learned potential PET-OMat, first guess at the structure, which DFT may not use (28 atoms): 9 s on 4 vCPUs (AMD EPYC).", "r²SCAN+U single point, 11 runs (28 atoms): from 18 s (36 k-points, light settings) to 90 s (36 k-points, spin-polarised) on 4 vCPUs (Intel Xeon), summing to 9.8 min.", "r²SCAN+U single point, 18 runs (spin-polarised): from 6 s (28 atoms, 36 k-points, light settings) to 15 min (112 atoms, 60 k-points) on 16 vCPUs, summing to 22 min.", "r²SCAN+U relaxation, 6 runs (spin-polarised): from 27 s (28 atoms, 36 k-points, 6 steps) to 7.1 min (112 atoms, 12 k-points, 7 steps) on 16 vCPUs (Intel Xeon), summing to 9.9 min.", "r²SCAN+U single point with band energies, 5 runs (spin-polarised): from 31 s (28 atoms, 150 k-points, bands at 25 k-points) to 24 min (112 atoms, 60 k-points, bands at 23 k-points) on 16 vCPUs, summing to 59 min.", "The learned potential PET-OMat, relaxations of the shaken end members, with the choice of their supercell (112 atoms): 62 s on 4 vCPUs (AMD EPYC).", "icet and the learned potential PET-OMat, search for a special quasirandom structure, and its relaxation to start DFT from (112 atoms): 49 s on 4 vCPUs (AMD EPYC).", "HSE06 single point with band energies (112 atoms, 4 k-points, bands at 2 k-points, spin-polarised): 7.8 min on 32 vCPUs (Intel Xeon).", "Together these used 32 vCPU-hours and 8 s of an H100.", "Its runs, timed or not, include those on its pure end members."]}}